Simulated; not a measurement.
{"formula": "Ba8Al10O5(BO3)12", "space_group": "P-1", "property": "point defect", "of": {"defect": "Mg on Al's site", "site": ["Al", "2i", 0.3973, 0.3659, 0.1866]}, "method": {"name": "HSE06 supercell at one k-point, with the atoms held where r²SCAN left them after a search in PBEsol, and corrected for its size", "program": "VASP 6.6.1, with our DFT code for the band gap and the permittivities, and pydefect 0.10.1 for the correction", "known_error": "Only two deep acceptors' levels were checked, which were 0.06 and 0.13 eV deeper than measured; it binds localised holes less deeply than our study in r²SCAN, by up to 2 eV in the widest gaps."}, "notes": ["Charges from +1 to −1 were calculated, in a supercell of 71 atoms whose images lie 9.3 Å apart. There, at one mean-value k-point, away from Γ, VASP relaxed ten defect structures with PBEsol, and then, with r²SCAN, the best at each charge that the defect held. A relaxation stops, often at its first step in the second functional, once it is predicted to gain under 4 meV more in the first or 8 meV in the second, and that gain is counted. One that runs out of steps may have up to 50 meV left. The size correction (after Kumagai and Oba) uses a static permittivity of 7.8 to 8.7 by axis. Of three sites it is on the one that is lowest at a charge of −1, by 0.33 and 0.69 eV in PBEsol. Its other charges were started only there, and on another site its levels may differ. Of the five sites that Al has, only three were calculated.", "Only the nearest neighbours are listed, so longer bonds may be left out.", "The remaining notes are on the crystal's structure and ground state.", "The gap in r²SCAN is typically 20 to 30% too narrow, by our tests."], "caution": "Some of these results are doubtful; see the notes after them.", "structure": {"cell": {"a": 9.255, "b": 9.823, "c": 11.109, "alpha": 76.17, "beta": 73.37, "gamma": 78.04}, "sites": [["Ba", "2i", 0.2764, 0.448, 0.8558], ["Ba", "2i", 0.2891, 0.5565, 0.443], ["Ba", "2i", 0.2897, 0.072, 0.4465], ["Ba", "2i", 0.3041, 0.9251, 0.8476], ["Al", "2i", 0.0481, 0.1605, 0.0073], ["Al", "2i", 0.0797, 0.292, 0.7068], ["Al", "2i", 0.0839, 0.7888, 0.7035], ["Al", "2i", 0.3696, 0.863, 0.2045], ["Al", "2i", 0.3973, 0.3659, 0.1866], ["B", "2i", 0.0605, 0.9243, 0.3369], ["B", "2i", 0.0685, 0.426, 0.3344], ["B", "2i", 0.3195, 0.151, 0.0915], ["B", "2i", 0.3823, 0.6585, 0.0601], ["B", "2i", 0.401, 0.2154, 0.6562], ["B", "2i", 0.4035, 0.7153, 0.645], ["O", "1a", 0, 0, 0], ["O", "2i", 0.0344, 0.562, 0.3595], ["O", "2i", 0.0372, 0.0622, 0.3529], ["O", "2i", 0.053, 0.6355, 0.6663], ["O", "2i", 0.0594, 0.1353, 0.6659], ["O", "2i", 0.0593, 0.2857, 0.8665], ["O", "2i", 0.0746, 0.7686, 0.8643], ["O", "2i", 0.2041, 0.8472, 0.3304], ["O", "2i", 0.214, 0.3568, 0.3209], ["O", "2i", 0.2408, 0.1173, 0.0185], ["O", "2i", 0.2741, 0.3138, 0.6346], ["O", "2i", 0.2756, 0.8153, 0.6274], ["O", "2i", 0.3243, 0.2898, 0.0887], ["O", "2i", 0.3624, 0.7981, 0.0747], ["O", "2i", 0.3814, 0.554, 0.1672], ["O", "2i", 0.3953, 0.0429, 0.1674], ["O", "2i", 0.4039, 0.6351, 0.939], ["O", "2i", 0.4217, 0.5838, 0.6215], ["O", "2i", 0.4371, 0.0916, 0.6162], ["O", "2i", 0.4831, 0.2482, 0.7308], ["O", "2i", 0.4957, 0.2475, 0.3013]], "relaxed_in": "r²SCAN", "starting_structure": "a calculated one from the Materials Project"}, "values": {"host_band_gap_eV": 6.25, "stable_charges": [0, -1], "further_charges_may_be_stable": true, "transition_levels": [{"charges": "0/-1", "above_valence_band_eV": 1.06, "below_conduction_band_eV": 5.19}]}, "ground_state": {"method": "r²SCAN", "program": "our DFT code", "energy_above_hull_meV_per_atom": 0, "magnetic_order": "none"}, "notes_on_the_results": {"notes": ["VASP then ran HSE06 on two of the defect's structures and on the perfect cell, with the atoms held. Those are the states that were stable in r²SCAN or might become so, and the hybrid hasn't tested any other charge. The valence-band top is the perfect cell's highest level, moved by r²SCAN's step from its k-point to the true top, and the gap of 6.2 eV is HSE06's by our DFT code.", "As the Fermi level rises through the gap, the defect's charge goes from 0 to −1. (0/−1) lies 1.06 eV above the valence-band top and 5.19 eV below the conduction-band bottom. No positive state was found to be stable in the gap (but no starting structure put a second hole into the first one's distortion).", "Counting from the valence-band top, the study from r²SCAN's energies, in the same gap, has (0/−1) at 1.81 eV. That study's energy at a charge of 0 isn't plain r²SCAN's, whose self-interaction tends to spread a carrier. The trapped hole's energy is taken from its orbital, as calculated in the same structure without that carrier.", "At a charge of −1, it has 5 O at 1.94 to 2.16 Å, where Al had 5 O at 1.79 to 1.97 Å. At a charge of 0, with one unpaired electron and 84% of the atoms' spin on two O, it has 5 O at 1.94 to 2.13 Å, where Al had 5 O at 1.79 to 1.97 Å.", "With self-interaction taken out, the study in r²SCAN traps a hole 1.81 eV from the valence-band top, at a charge of 0. Methods can differ by half an eV or more on such a carrier, even on one structure.", "HSE06 often makes so wide a gap too narrow, by a few tenths of an eV or, in the widest, by over 2 eV, so levels may lie further from one edge or both than is given, and one just inside the true gap may be missed."]}, "run_times": {"this_property": ["Our DFT code, r²SCAN single point (71 atoms, 12 k-points): 17 s on 16 vCPUs (AMD EPYC).", "Our DFT code, HSE06 single point with band energies (71 atoms, 6 k-points, bands at 3 k-points): 6.1 min on 32 vCPUs (AMD EPYC).", "Our DFT code, r²SCAN single point with band energies (71 atoms, 36 k-points, bands at 4 k-points): 32 s on 16 vCPUs (AMD EPYC).", "Our DFT code, r²SCAN DFPT Γ-point phonons, permittivity and Born charges with their ground state (71 atoms, 12 k-points, further k-points of its own for the field's response): 5.9 min on 16 vCPUs (AMD EPYC).", "pydefect, finite-size charge corrections, 21 runs: 2 to 3 s each on 4 vCPUs, summing to 47 s.", "Its runs, timed or not, include those on the perfect crystal, and the semilocal search for the defect's structures."]}}